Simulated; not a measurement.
{"property": "capture of carriers at a defect's level", "host": "α-Al₂O₃", "formula": "Al2O3", "space_group": "R-3c", "defect": "C on a site of Al next to C on a site of Al", "symbol": "C_Al–C_Al", "level": "(+2/+1)", "method": "Every value is calculated by DFT, and not measured, in our plane-wave PAW DFT code. Each is under its method's name: the screened hybrid HSE06; DD-r²SCAN, which is r²SCAN with a share of 1/ε∞ = 0.322 of unscreened exact exchange; the middle-range hybrid HISS; or plain r²SCAN, whose gap is too narrow. The cell has 190 sites, on r²SCAN's lattice, with one mean-value k-point and smooth cutoffs centred on 510 eV (HSE06 and HISS) and 540 eV (DD-r²SCAN and r²SCAN). Each charge's start came from a search of many sites, shapes and spins in r²SCAN and HSE06, on an earlier build. HSE06 relaxed those starts. To find two states that a downhill path joins, one charge's structure is then given the other charge and relaxed. Each method relaxed both states at those spins, and followed each along the line through the minima, with closed shells kept unpolarised. Lower electronic states were searched for at both minima's structures, and not at the other points. The points take a looser SCF tolerance than the default, which moved a test's energy by under 0.2 meV. Where the carrier leaves its orbital on the defect, the difference of the two curves is extended as a straight line. Levels have Kumagai and Oba's correction (Phys. Rev. B 89, 195205), and count from that method's own band edges. The ions beyond the cell are added, as a second vibration that a point charge displaces, to the relaxation energies, Huang–Rhys factors, light, barriers and cross-sections. Cross-sections follow Alkauskas, Yan and Van de Walle (Phys. Rev. B 90, 075202), on each method's anharmonic curves. All take HSE06's electron–phonon coupling with the bands within 26 meV of the edge, uncorrected for the cell's charge, and a point charge's Sommerfeld factor at HSE06's harmonic mean mass. That analysis is by our own code. There is no spin–orbit coupling, dispersion term, vibrational entropy or narrowing of the gap by vibrations.", "lab_check": {"result": "This kind missed most of the marks that were set before it was compared with measurements. Only its levels passed. The figures are HSE06's, mostly for Si, Ge and GaN, and no gate oxide or silicon nitride was checked.", "levels": "Passed in HSE06 and DD-r²SCAN, and missed in the other two. 55 of 57 were found, and missed by 0.13 eV on average (10% of the gap), and by up to 0.67. DD-r²SCAN's missed by 0.13, HISS's by 0.18 and r²SCAN's by 0.28. Differences within a host missed by 0.14 eV, which is 90% of their mean size, though those over 0.2 eV had the right sign in 93% of pairs. The only three in oxides (Ga₂O₃ and ZnO) were all about 0.4 eV too shallow (34 to 71% of their depth). HSE06's gaps of GaN and AlN are 8% too narrow, and the other hybrids' 5 to 16% too wide. Oxides' gaps may be further off.", "relaxation_energies": "Missed. 20 were too large by 0.17 eV on average (53% of the measured mean), as an offset and not a factor, and the other hybrids' were larger still. In GaN about 0.07 eV of that comes from how the measured ones are defined. Changes within a host were good to 28%, and those over 0.1 eV had the right sign in 96% of pairs. Ten phonon energies were 37% too low, largely as they leave out the ions beyond the cell.", "light": "Missed. All 16 energies were too low, by 0.45 eV on average (17%; DD-r²SCAN's missed by 12% and HISS's by 11%) and by up to 1.3 in ZnO, though changes over 0.2 eV within a host all had the right sign. Ten widths in GaN were within 11% on average, but their order was unreliable.", "cross_sections": "Missed badly. 30 of 44 got a value. The 16 that release under three times their relaxation energy were off by a median factor of 10, and by up to 10⁵. The other 14 were off by a median factor of about 6,000, and by up to 10¹⁰ or more, nearly all too low, as were all 7 at attractive centres.", "barriers": "Missed. The cross-sections' own had a value for only 11, which missed by 0.02 eV on average, or as much as their size. Of the 16 classical barriers on the curves, 8 were under 0.1 eV, and the rest were 0.12 to 2.3 eV. So a high barrier or a small cross-section here doesn't show that the real capture is slow."}, "known_error": "A random sample, of 69 levels of 25 defects, was repeated in HSE06 in a cell about twice as large, at one k-point. In gaps over 2 eV the levels moved by 0.3% of the gap on average, the relaxation energies by 1.5% of their mean and the barriers by 5% of theirs. In narrower gaps those were 1.3%, 7% and 27%, the last mostly in a few cases. Cross-sections typically moved under twofold, but at worst by over 10⁵ (in Ge). By the later, fuller set of those repeats, about one in nine distances between the minima, and one in seven Huang–Rhys factors, moved by 10% or more. Searching 26 crossings in all coordinates changed their barriers by about 20% of their mean, and lowered 5 by over 0.1 eV. In a small cell, VASP's HSE06 repeated 172 sums of the two relaxation energies to 0.3% of their mean in the wider gaps, and to 0.5% in the narrower. In one more it ended in another electronic state, and was 55% higher. A barrier that rests on an extended curve is rough. Searching 61 defects again, with three times the random moves, found a lower state at 7 of their 183 stable charges (4%).", "definitions": "Q is the mass-weighted distance along the straight line from the higher charge's minimum (x = 0) to the lower's (x = 1). A charge's relaxation energy is its energy at the other's structure above its own minimum. Its phonon energy is from the cell's curvature along Q about that minimum, and its Huang–Rhys factor counts the phonons in its relaxation. A barrier on the curves is the least classical energy at which the two states meet, with the carrier at its band's edge. Tunnelling or a crossing off the line can make a real activation energy far lower, and a repulsive centre's field adds to it. Marcus's is (released − λ)²/4λ, for the mean relaxation energy λ, where the two are within twofold. A capture is inverted if it releases more than the final charge's relaxation energy. Light's energies are vertical ones, between the level and that band's edge. They're given where they lie in the gap and both charges keep the carrier on the defect, and don't show that it glows. A width is at half height, for a Gaussian. It takes one vibration along the line for all those in the cell, and so is narrower than they would give wherever soft and stiff ones both take part. A cross-section is for direct capture by many phonons alone, into one final structure, and is the coefficient over √(3kT/m), with the density-of-states mass. It leaves out capture through excited or hydrogen-like states, other vibrations, Auger capture and light, so a real one can be far larger. The carrier is taken to be in its band, though many oxides trap holes by themselves. A host's atom between the sites, with an empty site beside it, has sometimes just swung aside by about 1 Å, with its bonds whole. A small v is a vacancy.", "notes_with_values_in_HSE06_unless_they_name_another_method": ["Some of these results are doubtful; see the notes after them."], "band_gap_eV": {"HSE06": 8.11, "DD-r²SCAN": 10.15, "HISS": 9.45, "r²SCAN": 7.15}, "level_above_valence_band_eV": {"HSE06": 3.31, "DD-r²SCAN": 4.33, "HISS": 3.95, "r²SCAN": 2.44}, "distance_between_the_minima_u½Å": {"HSE06": 3.36, "DD-r²SCAN": 3.48, "HISS": 3.46, "r²SCAN": 3.19}, "longest_move_of_an_atom_Å": {"HSE06": 0.47, "DD-r²SCAN": 0.48, "HISS": 0.48, "r²SCAN": 0.47}, "part_of_each_relaxation_energy_from_ions_beyond_the_cell_eV": 0.39, "states": [{"charge": 2, "net_spin_μB": 0, "structure_in_HSE06": "One Al lies between the sites, with 6 O at 1.89 to 1.96 Å. One C lies between the sites, with 3 O at 1.28 Å. One C lies between the sites, with 3 O at 1.29 Å. A 6-fold site of Al is empty, 1.84 Å from the Al and 5.07 Å from the C. A 6-fold site of Al is empty, 4.66 Å from the Al, 1.43 Å from the C and 1.01 Å from the C. A 6-fold site of Al is empty, 2.01 Å from the Al, 1.22 Å from the C and 3.66 Å from the C.", "relaxation_energy_eV": {"HSE06": 4.83, "DD-r²SCAN": 5.95, "HISS": 5.97}}, {"charge": 1, "net_spin_μB": 1, "structure_in_HSE06": "One Al lies between the sites, with 6 O at 1.90 to 1.93 Å. One C lies 0.96 Å from a 6-fold site of Al, with 3 O at 1.39 Å and 1 C at 1.52 Å. One C lies 0.56 Å from a 6-fold site of Al, with 3 O at 1.42 Å and 1 C at 1.52 Å. A 6-fold site of Al is empty, 1.87 Å from the Al and 5.54 Å from the C. A 6-fold site of Al is empty, 1.98 Å from the Al, 1.69 Å from the C and 3.21 Å from the C. The two empty sites are 3.85 Å apart.", "relaxation_energy_eV": {"HSE06": 1.76, "DD-r²SCAN": 1.96, "HISS": 1.95, "r²SCAN": 1.7}}], "electron_capture": {"reaction": "C_Al–C_Al(+2) + e⁻ → C_Al–C_Al(+1)", "centre": "attractive", "energy_released_eV": {"HSE06": 4.8, "DD-r²SCAN": 5.82, "HISS": 5.49, "r²SCAN": 4.71}, "emitted_light_eV": {"HSE06": 3.05, "DD-r²SCAN": 3.86, "HISS": 3.55, "r²SCAN": 3.01}}, "hole_capture": {"reaction": "C_Al–C_Al(+1) + h⁺ → C_Al–C_Al(+2)", "centre": "repulsive", "energy_released_eV": {"HSE06": 3.31, "DD-r²SCAN": 4.33, "HISS": 3.95, "r²SCAN": 2.44}, "absorbed_light_that_frees_the_carrier_eV": {"HSE06": 5.07, "DD-r²SCAN": 6.29, "HISS": 5.9, "r²SCAN": 4.14}}, "agreement_between_methods": {"the_level_lies": {"in the gap's lower half": "HSE06, DD-r²SCAN, HISS and r²SCAN"}, "the_electron's_capture_is": {"inverted": "HSE06, DD-r²SCAN and HISS"}, "the_hole's_capture_is": {"not inverted": "HSE06, DD-r²SCAN and HISS"}}, "atoms_in_HSE06": {"orbital_that_takes_the_carrier": "By Löwdin's projections at x = 0.25 and one k-point, which can make like atoms differ, it has 28% on C2 (mostly p), 20% on C1 (mostly p), 7% on O6 (mostly p), 7% on O5 (mostly p), 7% on O4 (mostly p) and 6% on O2 (mostly p), and 0% on the half of the atoms that is furthest from the defect.", "bonds_and_near_distances_that_change_most_Å_from_+2_to_+1": ["C1–C2 2.439 → 1.521", "O5–Al4 2.332 → 2.149", "Al5–O4 2.332 → 2.158", "O6–Al3 2.333 → 2.166", "O14–Al2 1.811 → 1.974", "Al2–O15 2.038 → 1.889"], "columns": "atom | place at x = 0, in Å from the defect's middle | move to x = 1, in Å | moments at x = 0 and 1, in μB | Bader charges likewise", "about_those_places": "The cell is periodic, and some of these atoms lie nearer to each other, or to the defect's middle, by their images in the next cell than by these places."}, "host_crystal": {"primitive_cell_Å": ["-4.7596 0.0000 0.0000", "2.3798 -4.1219 0.0000", "-2.3798 1.3740 4.3321"], "supercell_matrix": [[-2, -3, -1], [0, 2, -1], [3, 0, -1]], "nearest_image_Å": 12.7, "means_over_directions_in_r²SCAN": {"optical_permittivity": 3.1, "static_permittivity": 10.1, "mean_longitudinal_optical_phonon_meV": 108}, "masses_of_one_band_and_valley_in_HSE06": {"electron": {"density_of_states": 0.38, "harmonic_mean": 0.38}, "hole": {"density_of_states": 2.1, "harmonic_mean": 0.9}}}, "notes_on_the_results": {"notes_with_values_in_HSE06_unless_they_name_another_method": ["This C_Al–C_Al(+2) lies 1.24 eV above the lowest that was found at that charge, and so is metastable. The level between the two charges' lowest states is at 4.55 eV from the valence band's edge.", "In C_Al–C_Al(+2), C has left its site.", "C_Al–C_Al(+1) is never the lowest charge (a negative U), by at least 1.74 eV: +2 and 0 are equal at 2.81 eV from the valence band's edge.", "In HSE06, DD-r²SCAN, HISS and r²SCAN the two states didn't keep one localised orbital and their own minima along the line, so there are no curves.", "In r²SCAN the charge correction of C_Al–C_Al(+2) is large or fits poorly, so the level is less sure."]}, "run_times": ["HSE06 relaxation and search for lower electronic states in our DFT code, 4 runs (190 atoms): 24 to 36 s each on one H100.", "HSE06 in our DFT code: both charges' relaxations, the points of both curves, and the searches for lower electronic states (190 atoms): 150 s on one H100.", "HSE06 relaxation of the perfect supercell, and band edges in the primitive cell, in our DFT code (190 atoms): 22 s on one H200.", "HSE06 electron–phonon couplings with the band edges in our DFT code (190 atoms): 50 s on one H100.", "DD-r²SCAN in our DFT code: both charges' relaxations, the points of both curves, and the searches for lower electronic states (190 atoms): 285 s on one H100.", "DD-r²SCAN relaxation of the perfect supercell, and band edges in the primitive cell, in our DFT code (190 atoms): 14 s on one H200.", "HISS in our DFT code: both charges' relaxations, the points of both curves, and the searches for lower electronic states (190 atoms): 252 s on one H100.", "HISS relaxation of the perfect supercell, and band edges in the primitive cell, in our DFT code (190 atoms): 28 s on one H200.", "r²SCAN in our DFT code: both charges' relaxations, the points of both curves, and the searches for lower electronic states (190 atoms): 660 s on 32 vCPUs (Intel Xeon 6975P-C).", "r²SCAN relaxation of the perfect supercell, and band edges in the primitive cell, in our DFT code (190 atoms): 12 s on 32 vCPUs (AMD EPYC)."]}